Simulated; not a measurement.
{"formula": "Fe5Ni2Pt", "space_group": "I4/mmm", "property": "Bader charges", "method": {"name": "r²SCAN, with Bader's analysis of the density", "program": "our DFT code", "known_error": "In our tests on over 100 crystals, our DFT code's and VASP's mean charges of an element differed by 0.01 e in the median, and by about 0.3 e at most, in perchlorates, where our DFT code's match a calculation with all the electrons."}, "notes": ["Sites are numbered by element in the order of the structure's list, and are given only where an element's atoms differ by 0.05 e or more.", "A Bader charge is not an oxidation state: in a salt it's usually smaller, and in an alloy it also counts how the atoms share the space.", "Our own script averages the atoms' charges, and gives any maximum of the density on a bond between two like atoms of a non-metal or metalloid to those atoms.", "Electrons between the atoms, as in an electride, count as an atom's unless the density has a maximum there.", "The values leave out spin–orbit coupling.", "The remaining notes are on the crystal's structure and ground state.", "r²SCAN puts the magnetic metals Cr, Fe and Co too low in energy beside many of their compounds, so one that has been made can seem unstable, most of all where that element is among its competing phases.", "r²SCAN can give a metal moments that are too large, or that the real one lacks, and can choose the wrong order."], "structure": {"cell": {"a": 3.597, "c": 15.031}, "sites": [["Fe", "2a", 0, 0, 0], ["Fe", "8g", 0, 0.5, 0.1344], ["Ni", "4e", 0, 0, 0.2505], ["Pt", "2b", 0, 0, 0.5]], "relaxed_in": "r²SCAN", "starting_structure": "a calculated one from the Alexandria database"}, "values": {"mean_charges_e": {"Fe": 0.39, "Ni": -0.35, "Pt": -1.28}, "charges_of_unlike_sites_e": {"Fe1": 0.54, "Fe2": 0.36}, "mean_basin_volumes_Å3": {"Fe": 10.9, "Ni": 11.9, "Pt": 19.1}}, "ground_state": {"method": "r²SCAN", "program": "our DFT code", "energy_above_hull_meV_per_atom": 29, "magnetic_order": "ferromagnetic"}, "run_times": {"this_property": ["Our DFT code, r²SCAN single point with Bader charges (8 atoms, 1,125 k-points, spin-polarised): 98 s on 4 vCPUs (AMD EPYC)."]}}